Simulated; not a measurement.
{"step": "CH3N(CH3)CH2CH2N* → CH3N(CH2)CH2CH2N* + H*", "face": "CoSi₂(110)", "about": "Part of a network of reactions for the thermal atomic layer deposition of CoSi2 on itself. The slab was cut from the crystal at rev-vdW-DF2's lattice (a = 5.349 Å), and is 7.6 Å thick, with its lowest 60% of atoms held and Co and Si outermost. In rev-vdW-DF2 its surface energy is 16% above that of the lowest face that was tried, (111), at chemical potentials midway between those of the film's equilibria with its two neighbouring solids. In rev-vdW-DF2's tests of this slab with Cl, CO and an adatom, a finer k-mesh than the energies' moved an energy of adsorption by up to 0.03 eV (1.8%), a wider cell (where the site was the same) by 0.02 eV (1.3%), and more held layers by 0.03 eV (1.8%), where the percentages are of those energies' mean size.", "method": "Plane-wave PAW DFT in our DFT code. rev-vdW-DF2 made the structures and vibrations, from starts that learned potentials proposed, and r²SCAN+rVV10, optB88-vdW and RPBE are single points on those structures. optB88-vdW is close kin to rev-vdW-DF2, so their agreement shows little, and RPBE has no dispersion, so it binds large fragments too weakly. A star marks what is adsorbed. Each fragment is alone in its cell on a clean face, where a film that grows is crowded and rough. Energies are electronic, with no zero-point energy unless they say so. The slab is Co30Si60, with its lowest 54 atoms held, in a cell of 1.21 nm² by 25 Å, with a dipole correction. Its k-mesh is 2×2 shifted for structures and 3×3 shifted for energies, which are extrapolated from a Gaussian smearing of 0.2 eV. Each energy had a search for lower electronic states. rev-vdW-DF2's also tested for a magnet, and the other methods have spin only where it found one. Wavenumbers are with the slab held still, so by the reduced mass the stretch of a bond to one of its atoms is too low, by up to about half where that atom is much the lighter. Reactants and products are each at their lowest found, and apart, from runs that aren't among those timed here. Atoms count as bonded within 1.22 times the sum of their covalent radii plus 0.1 Å, and hollows of different stacking aren't told apart.", "search": "The learned potential PET-MAD began 18 scans and 40 guesses with the bonds half made, and refined the lowest, which it also tried at 24 other places. Another learned potential climbed from 32 copies of the lowest tops. DFT tried 4 of the lowest paths, and a lower one may exist. Moves between sites and conformers are taken to be faster than the step. One calculator jumped between all these structures, which is the likely cause of any warning on its trajectory's energy.", "known_errors": ["Against 15 barriers of small molecules on Ru, Rh, Ir and NiAl, derived from measurements (three are those of functionals that match molecular beams, one of them RPBE), the mean absolute error was 0.41 eV (46% of the mean size) in rev-vdW-DF2, 0.50 (55%) in r²SCAN+rVV10, 0.35 (39%) in optB88-vdW and 0.16 (18%) in RPBE. On average rev-vdW-DF2 put the 7 from the gas 0.56 eV (77%) too low, the 5 splittings on the surface 0.29 eV (31%) too low and the 3 recombinations 0.28 eV (22%) too high. In rev-vdW-DF2, 29 differences between them of over 0.2 eV (0.87 on average) were 58% off, and 86% had the right sign. So rev-vdW-DF2 missed our pass mark (0.2 eV and 25%, with differences under 50% off and 85% right in sign). RPBE met it. Trends between faces are barely tested. No measured case had a halogen, a precursor or a large ligand, or was on Mo or a silicide.", "A random 162 steps were searched again on PET-MAD alone, about three times as hard and from another seed. In rev-vdW-DF2 its top was over 0.1 eV lower (about 14% of a typical barrier) in 24, and that much higher in 11. Only 10 of the lower ones were converged saddles that lead to the products, and those were at most 0.5 eV lower.", "As a test of the program alone, VASP made r²SCAN+rVV10 single points on the same structures for 1099 steps of smaller fragments without spin. Its barriers differed from our DFT code's by a mean 0.004 eV (0.6% of their mean size), and by at most 0.03."], "outcome": "The top is a saddle that was converged on DFT's forces, with a negative curvature along its mode. DFT relaxations from its two sides gave the structures before and after it. Those could stop at 0.05 eV/Å, so either may be a shelf and no true minimum.", "top_above_the_reactants_eV": {"rev-vdW-DF2": 1.01, "r²SCAN+rVV10": 1.04, "optB88-vdW": 1.08, "RPBE": 1.0, "range": "0.08 eV, 8% of their mean size (0.07 eV without RPBE)"}, "reaction_energy_eV": {"rev-vdW-DF2": 0.13, "r²SCAN+rVV10": -0.07, "optB88-vdW": 0.2, "RPBE": 0.35, "range": "0.42 eV, 224% of their mean size (0.27 eV without RPBE)", "signs": "differ"}, "rates": {"about": "By transition-state theory, at kT/h over the highest in free energy of the top and the two sides, with no tunnelling, diffusion or count of equivalent paths. Where two fragments meet, a constant is per site, and is to be multiplied by both coverages. The adsorbate's atoms vibrate harmonically on a rigid slab, with imaginary modes and those under 50 cm⁻¹ raised to that, which understates the entropy of what is loosely bound.", "°C": [200, 300, 400], "forward": {"rev-vdW-DF2_zero_point_change_to_the_top_eV": -0.2, "rev-vdW-DF2_prefactor_over_the_top_at_300_°C_per_s": "2.1e+13", "log10_rate_constant_per_s": {"rev-vdW-DF2": [4.5, 6.1, 7.3], "r²SCAN+rVV10": [4.2, 5.9, 7.1], "optB88-vdW": [3.8, 5.6, 6.8], "RPBE": [4.7, 6.3, 7.4], "range": [0.9, 0.7, 0.6], "range_without_RPBE": [0.7, 0.5, 0.5]}}, "backward": {"rev-vdW-DF2_zero_point_change_to_the_top_eV": -0.06, "rev-vdW-DF2_prefactor_over_the_top_at_300_°C_per_s": "7.5e+13", "log10_rate_constant_per_s": {"rev-vdW-DF2": [5.0, 6.7, 7.8], "r²SCAN+rVV10": [2.5, 4.6, 6.1], "optB88-vdW": [5.1, 6.7, 7.9], "RPBE": [7.5, 8.7, 9.6], "range": [5.0, 4.1, 3.5], "range_without_RPBE": [2.6, 2.1, 1.8]}}}, "in_rev-vdW-DF2": {"apart": {"CH3N(CH3)CH2CH2N*": "N to 1 Co; N to 2 Si", "CH3N(CH2)CH2CH2N*": "C to 1 Si; N to 1 Co; N to 2 Si", "H*": "H to 1 Co and 1 Si"}, "along_the_path": {"before": {"eV_against_the_top_on_the_structures_mesh": -0.47, "parting_C1–H2_Å": 1.17, "bonded": "H to 1 Co; N to 2 Si"}, "top": {"eV_against_the_top_on_the_structures_mesh": 0.0, "parting_C1–H2_Å": 1.63, "bonded": "H to 1 Co; N to 2 Si"}, "after": {"eV_against_the_top_on_the_structures_mesh": -0.34, "parting_C1–H2_Å": 2.38, "bonded": "C to 1 Co; H to 1 Co and 1 Si; N to 2 Si"}}, "at_the_top": {"bonds_to_the_slab_Å": {"H2–Co(s)": [1.56], "N16–Si(s)": [1.76, 1.77]}, "own_bonds_Å": {"C1–N5": 1.38, "N5–C6": 1.44, "N5–C10": 1.46, "C10–C13": 1.53, "C13–N16": 1.45}, "bader_charge_e": -1.41, "bader_charges_e": {"C1": 0.35, "N5": -1.07, "C6": 0.34, "C10": 0.35, "C13": 0.37, "N16": -1.82}, "work_function_eV": {"clean": 5.09, "with_it": 3.96}, "d_band_centre_of_the_bonded_atoms_when_clean_eV": -1.17, "largest_move_of_a_slab_atom_Å": 0.15, "wavenumbers_cm-1": "852i 67 85 99 148 182 232 241 298 310 391 428 440 533 610 673 725 781 890 937 1009 1033 1075 1082 1110 1122 1200 1243 1297 1316 1328 1364 1391 1409 1419 1426 1439 1447 1743 2648 2890 2904 2938 2969 2989 2997 3037 3101", "structure_Å": "C1 0.00 0.00 2.53; H2 0.64 0.72 1.22; H3 0.08 1.03 2.91; H4 -1.03 -0.35 2.51; N5 0.88 -0.88 3.13; C6 0.59 -2.29 3.19; H7 1.08 -2.73 4.06; H8 0.95 -2.84 2.28; H9 -0.49 -2.45 3.26; C10 2.25 -0.46 3.39; H11 2.48 -0.63 4.46; H12 2.33 0.61 3.19; C13 3.29 -1.21 2.55; H14 3.26 -2.30 2.78; H15 4.29 -0.86 2.86; N16 3.13 -1.00 1.12; Co(s) -0.09 -0.14 0.15; Si(s) 1.87 -1.45 -0.02; Si(s) 4.36 -0.53 -0.05"}}, "run_times": ["a search for a fragment's poses with the learned potential PET-MAD (106 atoms): 808 s on 16 vCPUs (Intel Xeon).", "a search for a step's saddles with the learned potential PET-MAD (106 atoms): 3,030 s on 16 vCPUs (Intel Xeon).", "rev-vdW-DF2 search for a saddle and its ends in our DFT code, with the learned potential PET-MAD choosing the steps, 2 runs (106 atoms): 849 to 1,304 s each on 16 vCPUs (AMD EPYC, Intel Xeon).", "rev-vdW-DF2 relaxation of a slab in our DFT code (90 atoms): 25 s on 16 vCPUs (AMD EPYC).", "rev-vdW-DF2 single point on a slab in our DFT code, with a search for lower electronic states, 3 runs (90 to 106 atoms): 59 to 543 s each on 16 vCPUs (AMD EPYC, Intel Xeon).", "r²SCAN+rVV10 single point on a slab in our DFT code, with a search for lower electronic states, 2 runs (90 to 106 atoms): 132 to 179 s each on 16 vCPUs (AMD EPYC).", "optB88-vdW single point on a slab in our DFT code, with a search for lower electronic states, 2 runs (90 to 106 atoms): 84 to 154 s each on 16 vCPUs (Intel Xeon).", "RPBE single point on a slab in our DFT code, with a search for lower electronic states, 2 runs (90 to 106 atoms): 38 to 41 s each on 16 vCPUs (AMD EPYC).", "searches for saddles and their ends with a learned potential, and not DFT (106 atoms): 20 s on one shared H100.", "rev-vdW-DF2 force constants of an adsorbate by finite differences in our DFT code, 3 runs (106 atoms): 502 to 1,159 s each on 16 vCPUs (AMD EPYC, Intel Xeon)."]}